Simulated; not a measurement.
{"formula": "Sc3GaTe6", "space_group": "Cmc2_1", "property": "point defect", "of": {"defect": "Te vacancy", "site": ["Te", "8b", 0.1648, 0.039, 0.3017]}, "method": {"name": "HSE06 supercell at one k-point, with the atoms held where r²SCAN+rVV10 left them after a search in PBEsol, and corrected for its size", "program": "VASP 6.6.1, with our DFT code for the band gap and the permittivities, and pydefect 0.10.1 for the correction", "known_error": "Seven anion vacancies' levels were 0.5 eV from measured ones on average."}, "notes": ["Charges from +2 to 0 were calculated, in a supercell of 60 atoms whose images lie 11.5 Å apart. There, at one mean-value k-point, away from Γ, VASP relaxed eight defect structures with PBEsol, and then, with r²SCAN+rVV10, the best at each charge that the defect held. A relaxation stops, often at its first step in the second functional, once it is predicted to gain under 4 meV more in the first or 8 meV in the second, and that gain is counted. One that runs out of steps may have up to 50 meV left. The size correction (after Kumagai and Oba) uses a static permittivity of 18 to 20 by axis. Of three sites it is on the one that is lowest at a charge of +2, by 0.71 and 0.95 eV in PBEsol. Its other charges were started only there, and on another site its levels may differ. Of the four sites that Te has, only three were calculated.", "A shallow level's depth isn't the hybrid's own, since the model takes its mass and permittivity from the study in r²SCAN.", "The remaining notes are on the crystal's structure and ground state.", "Without spin–orbit coupling, a narrow gap in r²SCAN+rVV10 of a compound of Sb, Te, Hg or Tl can be too wide as well as too narrow."], "caution": "Some of these results are doubtful; see the notes after them.", "values": {"host_band_gap_eV": 1.05, "stable_charges": [2, 1, 0], "further_charges_may_be_stable": true, "transition_levels": [{"charges": "+2/+1", "above_valence_band_eV": 0.94, "below_conduction_band_eV": 0.11, "kind": "shallow donor"}, {"charges": "+1/0", "above_valence_band_eV": 1.03, "below_conduction_band_eV": 0.03, "kind": "shallow donor"}]}, "structure": {"cell": {"a": 11.577, "b": 14.314, "c": 6.951}, "sites": [["Sc", "4a", 0, 0.0924, 0], ["Sc", "8b", 0.1815, 0.4036, 0.11], ["Ga", "4a", 0, 0.2938, 0.6392], ["Te", "4a", 0, 0.2793, 0.267], ["Te", "4a", 0, 0.462, 0.7975], ["Te", "8b", 0.1648, 0.039, 0.3017], ["Te", "8b", 0.1721, 0.225, 0.8374]], "relaxed_in": "r²SCAN+rVV10", "starting_structure": "a calculated one from the Alexandria database"}, "ground_state": {"method": "r²SCAN+rVV10", "program": "our DFT code", "energy_above_hull_meV_per_atom": 108, "magnetic_order": "none"}, "notes_on_the_results": {"notes": ["VASP then ran HSE06 on two of the defect's structures and on the perfect cell, with the atoms held. Those are the states that were stable in r²SCAN or might become so, and the hybrid hasn't tested any other charge. The valence-band top is the perfect cell's highest level, moved by r²SCAN's step from its k-point to the true top, and the gap of 1.1 eV is HSE06's by our DFT code. These values leave out spin–orbit coupling, which narrows the ground state's gap by 0.07 eV.", "As the Fermi level rises through the gap, the defect's charge goes from +2 to +1, then 0. (+2/+1) is shallow: no deeper state of its electron was found, and a hydrogen-like model with a calculated band mass of 0.68 free-electron masses binds it by roughly 0.11 eV. (+1/0) is shallow: no deeper state of its electron was found, and a hydrogen-like model with a calculated band mass of 0.68 free-electron masses binds it by roughly 0.027 eV. No negative state was found to be stable in the gap.", "Counting from the valence-band top, the study from r²SCAN+rVV10's energies, in the same gap, has (+2/+1) shallow, about 0.11 eV from the conduction-band bottom by a hydrogen-like model; (+1/0) shallow, about 0.027 eV from the conduction-band bottom by a hydrogen-like model.", "At a charge of +2, its 4 nearest Sc (at first 2.90 to 3.01 Å away) move about 0.3 Å outwards.", "In HSE06 some of the charge is in a band at a charge of +1, so that state is left out.", "No run was made at a negative charge, since the search stops where PBEsol shows no level of the defect's own for more electrons, so such a state isn't ruled out.", "These further numbers aren't settled. A state at a charge of +1 isn't counted, since some of the charge is in a band. If it is counted, then by HSE06's own states, at +2 and +1, (+2/+1) lies 0.20 eV below the conduction-band bottom. The energy of so spread an electron depends on the cell. At its one k-point, the perfect crystal's lowest empty level lies 0.05 eV above the conduction-band bottom, and the electron gains up to 0.08 eV by exchange with itself."]}, "run_times": {"this_property": ["Our DFT code, r²SCAN single point, 2 runs (20 atoms): 39 s (16 k-points) and 1.7 min (64 k-points) on 4 vCPUs (Intel Xeon).", "Our DFT code, r²SCAN single point with band energies, 2 runs (20 atoms, 48 k-points): 62 s (bands at 20 k-points) and 2.0 min (bands at 67 k-points) on 16 vCPUs (AMD EPYC).", "Our DFT code, r²SCAN single point with band energies, 2 runs (20 atoms): 1.7 min (54 k-points, bands at 4 k-points) and 2.2 min (48 k-points, bands at 7 k-points) on 4 vCPUs (Intel Xeon).", "Our DFT code, HSE06 single point with band energies (20 atoms, 36 k-points, bands at 3 k-points): 5.1 min on 32 vCPUs (Intel Xeon).", "Our DFT code, r²SCAN DFPT Γ-point phonons, permittivity and Born charges with their ground state (20 atoms, 64 k-points, 240-point k-mesh for the field's response in a reduced basis): 1.9 h on 16 vCPUs (AMD EPYC).", "pydefect, finite-size charge corrections, 8 runs: 2 to 3 s each on 4 vCPUs (AMD EPYC), summing to 20 s.", "Its runs, timed or not, include those on the perfect crystal, and the semilocal search for the defect's structures."]}}